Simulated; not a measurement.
{"formula": "TbWB4", "space_group": "Pbam", "property": "lattice thermal conductivity", "of": {"temperature_K": 600}, "method": {"name": "the phonons' Boltzmann equation with three-phonon, four-phonon and isotope scattering, and wave-like tunnelling between branches, on forces from r²SCAN", "program": "Our DFT code, phono3py 4.13 and FourPhonon 1.3, with our own scripts for the force constants", "known_error": "In our test of r²SCAN near 300 K on 44 crystals that are bonded in three dimensions, it lay typically 13% above single crystals' measured values and 50% above polycrystals', and one in ten was off by a factor of 2."}, "notes": ["The conductivity is a mean over directions, for the perfect lattice as it is at 0 K, whether or not that survives to this temperature.", "The force constants were fitted to the forces in 58 randomly displaced supercells, with Born charges found by perturbation theory in our DFT code with r²SCAN.", "The strongest bonds set the cubic forces' share, which says little of a loosely held atom.", "The carriers' medians are weighted by the heat that each mode carries, and that of the free path needn't be the product of the other two. These medians follow whichever modes still carry the heat, so more scattering can raise them.", "Branches are counted from the lowest at each wavevector.", "The phonons' mesh has 273 wavevectors, and a listed mode's share of the heat is that of all its equivalent wavevectors together. The modes nearest Γ also stand for the longer waves that the mesh misses, so their shares, and those of the lowest frequencies, depend on the mesh.", "Tunnelling between branches is in the conductivity, and is left out of the shares of the heat and of the medians.", "The crystal is taken as perfectly ordered, and any mixing of its elements on one kind of site, as in a solid solution, would usually lower the conductivity, and greatly if their masses differ widely.", "The 4f levels of Tb, which scatter phonons and hold heat in a real crystal, are left out.", "Wavevectors q are in the reciprocal axes of the conventional cell.", "Our tests of these vibrations against measurement had no crystal with a partly filled 4f shell in the core.", "The values leave out spin–orbit coupling.", "The remaining notes are on the crystal's structure and ground state.", "Tb is calculated as trivalent, with its 4f electrons held in the core, so their moment and levels are left out. Its PAW file is pslibrary's, regenerated with an added f projector that was set by agreement with VASP.", "In an intermetallic compound, boride, carbide or silicide of a transition metal, the gap in r²SCAN can be too wide as well as too narrow.", "The ground state's values with spin–orbit coupling are our DFT code's without it, plus the changes that VASP finds in r²SCAN, since our DFT code can't add it with our PAW files that hold 4f electrons in the core."], "structure": {"cell": {"a": 6.034, "b": 11.665, "c": 3.627}, "sites": [["Tb", "4g", 0.127, 0.1495, 0], ["W", "4g", 0.1296, 0.4161, 0], ["B", "4h", 0.0242, 0.6928, 0.5], ["B", "4h", 0.1135, 0.5471, 0.5], ["B", "4h", 0.1344, 0.968, 0.5], ["B", "4h", 0.2144, 0.814, 0.5]], "relaxed_in": "r²SCAN", "starting_structure": "a calculated one from the Materials Project"}, "values": {"conductivity_W_per_m_K": 15, "conductivity_by_axis_W_per_m_K": {"a": 15, "b": 13, "c": 18}, "isotopically_pure_conductivity_W_per_m_K": 16, "conductivity_in_100_nm_grains_W_per_m_K": 8.3, "conductivity_by_axis_within_one_100_nm_grain_W_per_m_K": {"a": 9.0, "b": 7.4, "c": 8.4}, "frequency_below_which_heat_is_carried_in_100_nm_grains_cm-1": {"50%": 106, "90%": 406}, "percent_of_heat_by_the_lowest_three_branches_in_100_nm_grains": 52, "lattice_thermal_diffusivity_mm2_per_s": 4.5, "isochoric_heat_capacity_MJ_per_m3_K": 3.44, "heat_carriers": {"median_free_path_nm": 86, "median_speed_km_per_s": 3.9, "median_lifetime_ps": 22, "percent_of_heat_capacity_that_carries_half_the_heat": 0.7}, "frequency_below_which_heat_is_carried_cm-1": {"50%": 90, "90%": 154}, "percent_of_heat_by_frequency_cm-1": {"0 to 50": 17, "50 to 100": 44, "100 to 150": 28, "150 to 200": 4, "200 to 250": 0, "250 to 300": 0, "300 to 350": 0, "350 to 400": 1, "400 to 450": 2, "over 450": 4}, "percent_of_heat_by_branch": {"1": 21, "2": 18, "3": 28, "4": 5, "5": 8, "6": 2, "7 to 72": 18}, "modes_that_carry_the_most_heat": [{"branch": 3, "at": "q = (0, 0, 1/13)", "equivalent_wavevectors": 2, "frequency_cm-1": 46, "speed_km_per_s": 6.4, "lifetime_ps": 160, "percent_of_heat": 7.5}, {"branch": 3, "at": "q = (0, 0, 2/13)", "equivalent_wavevectors": 2, "frequency_cm-1": 90, "speed_km_per_s": 5.8, "lifetime_ps": 97, "percent_of_heat": 3.2}, {"branch": 3, "at": "q = (1/7, 0, 1/13)", "equivalent_wavevectors": 4, "frequency_cm-1": 71, "speed_km_per_s": 6.1, "lifetime_ps": 26, "percent_of_heat": 2.3}, {"branch": 1, "at": "q = (0, 1/3, 1/13)", "equivalent_wavevectors": 4, "frequency_cm-1": 50, "speed_km_per_s": 4.0, "lifetime_ps": 49, "percent_of_heat": 2.2}, {"branch": 1, "at": "q = (1/7, 1/3, 1/13)", "equivalent_wavevectors": 8, "frequency_cm-1": 61, "speed_km_per_s": 3.9, "lifetime_ps": 30, "percent_of_heat": 2.1}, {"branch": 3, "at": "q = (0, 1/3, 1/13)", "equivalent_wavevectors": 4, "frequency_cm-1": 79, "speed_km_per_s": 5.7, "lifetime_ps": 24, "percent_of_heat": 2.1}, {"branch": 5, "at": "q = (1/7, 1/3, 1/13)", "equivalent_wavevectors": 8, "frequency_cm-1": 93, "speed_km_per_s": 4.6, "lifetime_ps": 21, "percent_of_heat": 2.1}, {"branch": 1, "at": "q = (1/7, 0, 1/13)", "equivalent_wavevectors": 4, "frequency_cm-1": 45, "speed_km_per_s": 4.1, "lifetime_ps": 54, "percent_of_heat": 2.1}], "heat_capacity_weighted_anharmonic_linewidth_percent_of_frequency": 0.95, "cubic_forces_at_classical_thermal_displacements_percent_of_harmonic": 16, "four_phonon_percent_of_heat_carrying_phonons_scattering": 4, "tunnelling_percent_of_conductivity": 3}, "ground_state": {"method": "r²SCAN", "program": "our DFT code", "energy_above_hull_meV_per_atom": 0, "magnetic_order_without_4f_moments": "none"}, "notes_on_the_results": {"notes": ["The conductivity would be 4% higher without four-phonon scattering, and unchanged in the relaxation-time approximation.", "Our own correction for the longest sound waves, which phono3py's mesh samples poorly, gives 14% of the conductivity.", "The grains' walls are taken to scatter every phonon. The conductivity in grains includes 0.43 W/(m K) of tunnelling, which was calculated again with the walls' scattering added to the modes' widths. The values by axis within one grain include tunnelling.", "By the fitted force constants, the lowest optical mode at Γ is 98 cm⁻¹, moving the atoms mostly along a, with 48% of its kinetic energy on Tb and 48% on W; and the lowest mode of the waves that double the cell, at q = (0, 1/2, 0), is 63 cm⁻¹, moving the atoms mostly along a, with 46% of its kinetic energy on W and 45% on Tb. A mode can be low because its atoms are heavy, so these shares needn't show which atom is held most loosely.", "A separate calculation of its harmonic spectrum, by frozen waves, found no imaginary mode at its own wavevectors."]}, "run_times": {"this_property": ["Drawing of randomly displaced supercells: 3 s on 4 vCPUs (AMD EPYC).", "Our DFT code, r²SCAN single point, 62 runs: from 15 s (72 atoms, 24 k-points) to 2.2 min (96 atoms, 24 k-points) on 16 vCPUs, summing to 38 min.", "Our DFT code, r²SCAN DFPT permittivity and Born charges with their ground state (24 atoms, 162 k-points, 400-point k-mesh for the field's response in a reduced basis): 5.7 min on 16 vCPUs (AMD EPYC).", "Our DFT code, r²SCAN DFPT permittivity and Born charges with their ground state (24 atoms, 616 k-points, 9,504-point k-mesh for the field's response in a reduced basis): 28 min on 32 vCPUs (Intel Xeon).", "phono3py and FourPhonon, phonon Boltzmann transport with three-phonon scattering and randomly sampled four-phonon processes, after a fit of force constants to given forces (24 atoms, 273 three-phonon q-points): 4.1 min on 16 vCPUs (Intel Xeon).", "Together these used 28 vCPU-hours."]}}